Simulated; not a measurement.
{"title": "Diffusion of Ag through Hf, as an interstitial", "series": ["Ag in elemental metals, between the sites", "Guests in Hf, between the sites"], "method": "Plane-wave PAW DFT in our DFT code, in a neutral periodic cell of the ideal crystal, of fixed size, at 0 K, with no zero-point energy or spin–orbit coupling. The learned potential PET-MAD-S 1.6 proposed starting structures, and gives none of the values. r²SCAN relaxed them with quicker settings: a 2×2×2 k-mesh, a smearing of 0.2 eV, coarser grids, larger cores for a host's late metals, and plane waves that fade out around 390 eV. r²SCAN's energies are single points at those structures, on a 5×5×5 mesh (interpolated from a coarser one) with that cutoff at 450 eV and a search for lower electronic and magnetic states, and are extrapolated from a smearing of 0.1 eV to none. PBEsol, RPBE and optB86b-vdW gave single points on the coarse mesh, with spin only where r²SCAN has moments and with those structures stretched to each one's own lattice, and take r²SCAN's correction for the mesh.", "search": "The potential found 7 forms and tried 69 paths between them. r²SCAN then made 22 relaxations, screened the saddles that could matter by single points, and made 21 climbing-image elastic bands, from bent starts. No saddle's vibrations were calculated. The search lets the guest push out a host atom that stays near, but adds no other defect to the ideal crystal. This is diffusion through the perfect lattice, while in a real film grain boundaries are often much faster.", "definitions": "The migration barrier is the highest saddle of the lowest path found on which the guest can travel without end, over the defect's lowest form. The highest saddle over the guest's own element is the solution energy plus the barrier. The guest comes from face-centred cubic Ag. A relaxation volume is by how much the defect would swell the crystal at a fixed shape (which the bulk modulus also assumes), and directions are on the conventional cell's three axes.", "known_errors": "Against measurements, the main method's activation energies, by the lower of both routes, were 24% off on average (0.28 eV, and at worst 56% too low, for Ni in Zr) for 5 fast diffusers in Ti and Zr. Differences between guests in one host were off by 0.26 eV, which is 26% of their mean size, and 6 of the 6 over 0.3 eV had the right sign. That misses our mark for the values. The barrier wasn't checked apart from the other terms. In tests, a final mesh 1.6 times as dense moved 9 barriers by 0.01 eV on average (0.4% of their size, and 0.03 eV at most), and 21 vacancies' formation energies by 0.03 eV on average (1.4% of their size, and 0.13 eV at most). Cells of twice the size moved 14 barriers by 0.09 eV on average (3.0% of their size, and 0.39 eV at most), and 12 vacancies' formation energies by 0.07 eV on average (2.3% of their size, and 0.29 eV at most). VASP in our DFT code's place moved 7 barriers by 0.01 eV on average (0.3% of their size, and 0.02 eV at most), and 4 vacancies' formation energies by 0.01 eV on average (0.3% of their size, and 0.02 eV at most). The search can miss a lower path or form. Of 53 routes that a test searched again, twice as hard and with other potentials, 4 ended with a saddle or a resting form over 0.1 eV lower, and 2 with one that much higher, by up to 23% of the barrier. ", "doubts": ["Some of these results are doubtful; see the notes after them."], "host": {"name": "Hf", "structure": "hexagonal close-packed", "space_group": "P6_3/mmc (194)", "r²SCAN lattice constants, Å": [3.199, 3.199, 5.047], "r²SCAN bulk modulus, GPa": 110, "supercell": "96 sites, at least 12.79 Å from their images"}, "values": {"migration barrier, eV": {"r²SCAN": 0.14, "PBEsol": 0.14, "RPBE": 0.02, "optB86b-vdW": 0.1}, "solution energy, eV": {"r²SCAN": 3.56, "PBEsol": 3.42, "RPBE": 3.57, "optB86b-vdW": 3.5}, "highest saddle over the guest's own element, eV": {"r²SCAN": 3.7, "PBEsol": 3.56, "RPBE": 3.58, "optB86b-vdW": 3.6}, "highest saddle over the guest on a host's site, eV": {"r²SCAN": 3.26, "PBEsol": 3.33, "RPBE": 3.25, "optB86b-vdW": 3.34}, "directions": "That barrier is for travel in all three dimensions.", "agreement": "r²SCAN, PBEsol, RPBE and optB86b-vdW put the migration barrier from 0.02 to 0.14 eV, a spread of 86% of r²SCAN's value."}, "rates": {"about": "Each is log₁₀ of a rate in s⁻¹, as ν exp(−E/kT) with that functional's energy. ν is 0.92 THz, the frequency in a sine-shaped well of the limiting hop's r²SCAN height, length and mass. That leaves out the entropy and the number of equivalent hops, which can add two or more decades, and an error of 0.1 eV is 0.75 decades at 400 °C. Where the barrier is under a few kT, this law doesn't hold.", "one interstitial's passages over the highest saddle": {"100 °C": {"r²SCAN": 10.0, "PBEsol": 10.1, "RPBE": 11.7, "optB86b-vdW": 10.6}, "400 °C": {"r²SCAN": 10.9, "PBEsol": 10.9, "RPBE": 11.8, "optB86b-vdW": 11.2}, "800 °C": {"r²SCAN": 11.3, "PBEsol": 11.3, "RPBE": 11.9, "optB86b-vdW": 11.5}}}, "the lowest form, in r²SCAN": {"form": "The guest lies off the sites, 0.82 Å from the nearest. Empty or shared site: Hf (0.8 Å from the guest). An atom of Hf (2.5 Å from the guest) lies off the sites, 2.47 Å from an atom of Hf.", "guest's nearest atoms' distances, Å": {"Hf": [2.49, 2.69, 2.69, 2.76, 2.78, 3.22, 3.23]}, "guest's moment, μB": 0.0, "relaxation volume, Å³": 22.9, "atoms around the guest (x y z from it, Å)": "Hf 0.00 2.49 -0.03; Hf -1.73 -2.06 -0.03; Hf 1.73 -2.06 -0.03; Hf 0.00 -1.05 2.55; Hf 0.00 -1.04 -2.58; Hf -3.12 0.77 -0.03; Hf 3.13 0.77 -0.03; Hf 1.62 1.75 2.52; Hf -1.62 1.75 2.52"}, "the highest saddle, in r²SCAN": {"on a hop in which": "the guest moves 1.94 Å and an atom of Hf moves 1.47 Å", "guest's nearest atoms' distances, Å": {"Hf": [2.51, 2.51, 2.63, 2.64, 2.83, 2.83, 3.2, 3.21]}, "guest's moment, μB": 0.0, "relaxation volume, Å³": 26.1, "atoms around the guest (x y z from it, Å)": "Hf 0.52 -1.71 1.77; Hf -1.75 -0.39 -1.76; Hf 2.15 -0.31 -1.48; Hf -1.35 1.71 1.48; Hf 1.95 1.55 1.34; Hf 0.36 2.47 -1.33; Hf 0.28 -2.98 -1.13; Hf -2.73 -1.24 1.14"}, "path": {"about": "Energies here are r²SCAN's with the quicker settings, over form A, which is the lowest with the final ones. These hops can be repeated without end, and each round advances the guest by 2.52 Å along [0 0 1] on average.", "forms": {"A": {"energy, eV": 0.0, "form": "The guest lies off the sites, 0.82 Å from the nearest. Empty or shared site: Hf (0.8 Å from the guest). An atom of Hf (2.5 Å from the guest) lies off the sites, 2.47 Å from an atom of Hf."}, "B": {"energy, eV": 0.14, "form": "The guest lies off the sites, 1.83 Å from the nearest."}}, "hops": [{"from": "A", "to": "B", "in which": "the guest moves 1.94 Å and an atom of Hf moves 1.47 Å", "top, eV": 0.14}, {"from": "B", "to": "A", "in which": "the guest moves 1.94 Å and an atom of Hf moves 1.47 Å", "top, eV": 0.14}]}, "notes_on_the_results": {"doubts": ["In at least one method the saddle hardly lies above the resting form, or lies below it, so that method's barrier is too small to resolve at these structures."]}, "run_times": ["r²SCAN relaxation of the perfect supercell, in our DFT code (96 atoms): 105 s on 16 vCPUs (AMD EPYC).", "r²SCAN single points at the full cutoff, on the fine mesh with a search for lower electronic states, and on the coarse mesh, in our DFT code (96 atoms): 726 s on 32 vCPUs (AMD EPYC).", "single points in PBEsol, RPBE, optB86b-vdW, in our DFT code (96 atoms): 351 s on 8 vCPUs (AMD EPYC).", "relaxations of a reference crystal or molecule in each functional, in our DFT code, 4 runs (1 to 2 atoms): 9 to 24 s each on 8 vCPUs (AMD EPYC, Intel Xeon).", "a search for forms and paths with the learned potential PET-MAD-S 1.6, which only proposes structures (97 atoms): 556 s on 8 vCPUs (Intel Xeon).", "a stretch of the search for the lowest path, which is many r²SCAN relaxations and elastic bands, in our DFT code, 7 runs (97 atoms): 2,724 to 5,225 s each on 16 vCPUs (AMD EPYC, Intel Xeon).", "a stretch of the search for the lowest path, which is many r²SCAN relaxations and elastic bands, in our DFT code (97 atoms): 1,033 s on one H100.", "r²SCAN single points at the full cutoff, on the fine mesh with a search for lower electronic states, and on the coarse mesh, in our DFT code, 3 runs (97 atoms): 63 to 70 s each on one H100.", "single points in PBEsol, RPBE, optB86b-vdW, in our DFT code (97 atoms): 35 s on one H100."]}